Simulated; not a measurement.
{"formula": "In2Nb3S6", "space_group": "R32", "property": "Bader charges", "method": {"name": "r²SCAN+rVV10, with Bader's analysis of the density", "program": "our DFT code", "known_error": "In our tests on over 100 crystals, our DFT code's and VASP's mean charges of an element differed by 0.01 e in the median, and by about 0.3 e at most, in perchlorates, where our DFT code's match a calculation with all the electrons."}, "notes": ["A Bader charge is not an oxidation state: in a salt it's usually smaller, and in an alloy it also counts how the atoms share the space.", "Our own script averages the atoms' charges, and gives any maximum of the density on a bond between two like atoms of a non-metal or metalloid to those atoms.", "Electrons between the atoms, as in an electride, count as an atom's unless the density has a maximum there."], "structure": {"cell": {"a": 5.806, "c": 24.327}, "sites": [["In", "6c", 0, 0, 0.1498], ["Nb", "3a", 0, 0, 0], ["Nb", "6c", 0, 0, 0.3331], ["S", "18f", 0.0009, 0.3356, 0.0639]], "relaxed_in": "r²SCAN+rVV10", "starting_structure": "a calculated one, made by putting other elements into a structure from the Materials Project or the Crystallography Open Database and relaxing it with the learned potential PET-OMat"}, "values": {"mean_charges_e": {"In": 0.67, "Nb": 1.59, "S": -1.02}, "mean_basin_volumes_Å3": {"In": 28.2, "Nb": 13.1, "S": 23.1}}, "ground_state": {"method": "r²SCAN+rVV10", "program": "our DFT code", "energy_above_hull_meV_per_atom": 18, "magnetic_order": "none"}, "run_times": {"this_property": ["Our DFT code, r²SCAN+rVV10 single point with Bader charges (11 atoms, 392 k-points): 15 s on 16 vCPUs (AMD EPYC)."]}}